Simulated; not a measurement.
{"formula": "Fe2VO3(PO4)", "space_group": "Cm", "property": "band gap and magnetic moments under pressure", "method": {"name": "r²SCAN+U (U = 2.5 eV on Fe and 1 eV on V), from cells of slightly less and more volume with the shape and atoms relaxed, at 0 K", "program": "dft", "known_error": "In our tests of r²SCAN on nine mostly stiff crystals without moments, the gap's dE/d ln V was on average 1.0 eV from the measured one and its dE/dP 7 meV per GPa, though a soft crystal's error per GPa can be many times that, and those tests say nothing of a magnet's slopes."}, "notes": ["The remaining notes are on the crystal's structure and ground state.", "In our tests on oxides, the gap in r²SCAN with a U missed measured ones by 0.5 eV on average, and was about as often too wide as too narrow.", "r²SCAN+U can choose the wrong magnetic order, or give one to a crystal that really has none."], "caution": "Some of these results are doubtful; see the notes after them.", "structure": {"cell": {"a": 6.428, "b": 8.59, "c": 4.72, "beta": 101.43}, "sites": [["Fe", "4b", 0, 0.1916, 0], ["V", "2a", 0.2621, 0, 0.5944], ["P", "2a", 0.7341, 0, 0.4053], ["O", "2a", 0.1279, 0, 0.2471], ["O", "2a", 0.5303, 0, 0.533], ["O", "2a", 0.9165, 0, 0.6741], ["O", "4b", 0.2376, 0.3528, 0.2214], ["O", "4b", 0.2599, 0.1681, 0.7879]], "relaxed_in": "r²SCAN+U (U = 2.5 eV on Fe and 1 eV on V)", "starting_structure": "a calculated one from the Open Quantum Materials Database"}, "values": {"gap_slope_with_pressure_meV_per_GPa": null, "gap_slope_with_log_volume_eV": null, "least_direct_gap_slope_with_log_volume_eV": null, "log_moment_slope_with_log_volume": -0.02, "hydrostatic_bulk_modulus_GPa": 117}, "ground_state": {"method": "r²SCAN+U", "program": "dft", "energy_above_hull_meV_per_atom": 20, "band_gap_eV": 1.03, "magnetic_order": "ferromagnetic", "kind_of_order_is_decided_in_this_method": false}, "notes_on_the_results": {"notes": ["With 2% less and more volume (steps of 0.02 in ln V), and the shape and atoms relaxed, in the same magnetic order, the pressure changes by +2.44 and −2.22 GPa, which is a bulk modulus of 117 GPa. Each 1% of volume changes a by 0.35%, b by 0.47% and c by 0.22%, and the angles too.", "The r²SCAN+U gap changes by −65 meV when squeezed and by +80 meV when stretched. Those make no single slope. The squeezed side alone gives a dE/d ln V of 3.23 eV and the stretched side 4.00, and neither counts as a result.", "The least direct gap changes by −14 meV when squeezed and by +30 meV when stretched. Those make no single slope. The squeezed side alone gives a dE/d ln V of 0.71 eV and the stretched side 1.51, and neither counts as a result.", "The integral of the spin density's size, which is 0.73 μB per atom, changes by +0.03% when squeezed and by −0.04% when stretched, so d ln m/d ln V is −0.02. The net moment doesn't change.", "Its elastic constants didn't settle whether the structure is mechanically stable, and these results are for it with its symmetry kept.", "The remaining notes are on the crystal's structure and ground state.", "The magnetic order is undecided, since the lowest states are too close to rank with confidence."]}, "run_times": {"this_property": ["r²SCAN+U relaxation in a fixed cell, 9 runs (11 atoms, 324 k-points, spin-polarised): from 28 s (2 steps) to 1.9 min (8 steps) on 16 vCPUs (AMD EPYC), summing to 12 min.", "r²SCAN+U single point with band energies, 3 runs (11 atoms, 324 k-points, bands at 70 k-points, spin-polarised): 22 to 31 s each on 16 vCPUs (AMD EPYC), summing to 78 s.", "Together these used 3.5 vCPU-hours."]}}